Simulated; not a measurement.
{"film": "Ir", "face": "Ir(211)", "precursor": "Ir(MeCp)(cod)", "co_reactants": ["O2"], "abbreviations": {"MeCpH": "1-methylcyclopentadiene, C6H8", "MeCp": "methylcyclopentadienyl, C6H7", "cod": "1,5-cyclooctadiene, C8H12"}, "about": "A calculated cycle of thermal atomic layer deposition (ALD), in growth on one face of the film itself, so it says nothing of nucleation on another material. Its values are calculated, and use a measurement only where they say so. The precursor and the process may never have been tried, and volatility wasn't calculated. * marks an adsorbed species, (g) a gas and (s) a solid. Formulas show which atoms are joined, and no multiple bonds.", "caveat": "In rev-vdW-DF2's tests of this slab with Cl, CO and an adatom, a finer k-mesh than the energies' moved an energy of adsorption by up to 0.008 eV (0.4%), a wider cell (where the site was the same) by 0.009 eV (0.5%), and more held layers by 0.02 eV (1.2%), where the percentages are of those energies' mean size.", "series": ["Thermal ALD on Ir(211) with O2, in which the metal's precursor changes", "Thermal ALD on Ir(211) from Ir(MeCp)(cod), in which the co-reactant changes", "Thermal ALD from Ir(MeCp)(cod) and O2, in which the film or its face changes"], "conditions": "Ir(MeCp)(cod) at 10 Pa for 2 s, then O2 at 100 Pa for 10 s, each followed by 5 s in vacuum.", "method": {"slab": "The slab was cut from the crystal at rev-vdW-DF2's lattice (a = 3.859 Å), and is 8.5 Å thick, with its lowest 50% of atoms held. It has (111) terraces three atoms wide, between (100) steps.", "dft": "Plane-wave PAW DFT in our DFT code. Each adsorbed fragment and each step was calculated alone on a slab about 11 to 14 Å wide. Learned potentials proposed poses and paths, and rev-vdW-DF2 gave the structures and the adsorbates' harmonic vibrations. r²SCAN+rVV10, optB88-vdW and RPBE are single points on those. optB88-vdW is close kin to rev-vdW-DF2, so their agreement shows little. RPBE has no dispersion, and can leave a molecule unbound on those structures, which acts as a false barrier to its landing, so its kinetics means little for bulky precursors.", "network": "The steps were listed by rule: the loss of each ligand, the scissions of small fragments, chosen transfers of H and of ligands, and the ways to volatile products. A step outside that list may be faster. A metal complex or silane that any of our cycles doses is taken only in the pose in which it lands, even where a step makes it on the face. Some have a form that is lower by 0.2 to about 2 eV, so such a step can be far too slow. A larger ligand breaks down only by the one or two routes that a rough search with the learned potential PET-MAD found easiest, and takes H in one order. That choice matters: for one Ru precursor, adding other cycles' carbon fragments cut the growth 7 to 600 times, and the precursor's own deposition thousands of times.", "rates": "Harmonic transition-state theory, on the adsorbates' own modes less a saddle's lowest, with those under 50 cm⁻¹ raised to that, and ideal gases with their full entropy. There's no tunnelling, and equivalent paths count once. Diffusion and a molecule's landing in its adsorbed state are assumed to have no barrier. An atom joins or leaves a solid, with no barrier, as a bare adatom. On a flat face a lone one usually lies well above the solid, so the last ligand may leave more easily at a real step or island. A metal atom can also do so with one of the face's O, as at a kink, and in a further run with one halogen. Either can give etching, which may or may not be real. Where DFT's layers of a compound film's own elements, or of Al or Zn, gather into islands, atoms also pass straight between those and the solids, which can speed etching as well as growth, though a step's values are a lone adatom's. Other atoms first have to leave theirs.", "simulation": "Our own mean-field rate equations, with 15 sites a nm² and nothing fitted to measurements, ran from the clean face for up to 100 cycles. Residues can go on building up for thousands, so even a growth that isn't marked as still changing may later fall, or stop. By-products never return, one with a metal, Si or B but no C or H leaves no faster than its vapour pressure in that functional allows (where it isn't also a reactant, and the calculated solids and 100 Pa of O2 can make it up; RPBE's is often many powers of ten above the others', and can give false etching), and the face keeps its structure. In a cycle, residues stay on top and block the face, and a solid that their chemical potentials favour is only noted. The precursor was also run by itself, on the steps that all its cycles on this face share, and once more with its metal's carbides, nitrides, oxides and phosphides free to grow and one atomic layer of the film within reach. Any carbon of its own can also become graphite, with no barrier, in a third such run, and in no other. In those three its own O, and its N except on a nitride, are crowded as its other fragments are. No other solid has a surface of its own, so the model can miss the growth of an oxide that ends a real window. The cycles ended sooner only where they repeated exactly, or were very slow to integrate. Any others are marked as still changing if their deposit varied by over 5% plus 0.005 atoms a nm² in the last 30, unless they swing. A swing's mean can depend on the time steps. Bare foreign adatoms that are under 1e-20 a site name no solid, unless the face also holds islands of them, or bare carbon chains.", "crowding": "A fragment's binding weakens as in DFT's layers of it, or of one with the same two or more atoms other than H, and steeply beyond the densest, which a small cell can make too sharp for a large ligand. Any other, and NH3, is raised by the layer's spreading pressure times its van der Waals footprint, and if it's volatile by at most its binding. Any attraction in DFT's layers is left out, unless single atoms gather into islands. A gas with a calculated vapour pressure counts as volatile above 1e-4 Pa, a sharp switch that can itself start or stop the growth. Only this cycle's own layers lend their curves, so another cycle on this face may crowd the same fragment differently. A molecule that may lie on top of the layer takes almost no room, so one that evaporates slowly can pile up past a layer. A metal complex's saddle is raised as its reactants are, and any other by the mean of its two sides. There are no hydrogen bonds between unlike species, so NH3 and H2O are hindered too much. In 5678 of our rev-vdW-DF2 calculations of a fragment or a saddle in a layer of another, made after this rule was chosen, the mean rise was 0.52 eV, and 0.80 eV by this rule, whose mean error was 0.50 eV (77% of the rises' mean size). 40% of those layers were of O, CO, Cl or F, and 75% on pure metals. A full layer can jam, since a step's products need their whole size in it, which can give a false lack of growth. Growth can be very sensitive to those sizes: making one residue 7% smaller cut one cycle's a hundredfold, and giving fragments that differ only in H their own sizes, in place of one, moved some onsets by over 200 K, in several functionals alike. The model also assumes that H crowds only H, that bare metal atoms crowd only each other, that a co-reactant's own O, N, halogen, Si, B, Al or Zn species crowd only each other (but for O beside a halide or oxide precursor), and that all the rest crowd each other. In DFT's layers those groups do crowd each other. The assumption stands in for a real layer's defects and for reactions on top of it, so the groups' amounts can add up to more than a real face holds. One further run has a single group. Where a layer was calculated in two cells, and its lone fragment binds more strongly in the wider one than in the narrower, that gain is left out, as is any smaller repulsion."}, "checks_against_measurements": ["This model missed our pass mark against published processes (70% of each outcome right, and temperatures within 50 K, better than guessing their median and 75% in order). So did an earlier version, whose cases guided its changes. It ran at its own doses, on flat faces, and is fitted to no case, but wasn't built blind to any. Growth counted, self-limited or not, at any temperature that the paper tried, unless one foreign solid stayed favoured. The figures are rev-vdW-DF2's. Its new cases are too few for a pass. Of 6 processes that grew the metal, it grew it in 3, but all of those are just old cases with one more dose. In 6 that grew an oxide or a nitride, it grew no metal, but nothing else either. For 7 precursors, its temperatures of decomposition were a mean 219 K from the published ones (42% of the absolute temperature; +162 K with its sign), or 120 K (23%; +40 K) if their carbon can become graphite, against 85 K for guessing their median. Many of the published ones are only upper bounds, and one is disputed. On the old cases, which are no test of the changes, it grew the metal in 19 of the 24 that did (RPBE in 4, and rev-vdW-DF2 in 2 if every adsorbate crowds every other), and wrongly in 3 of the 11 that didn't. It was off by 78 K (16%; +58 K) in 18 lowest reported temperatures of growth, against 47 K for guessing, and by 267 K (50%; +255 K) in 8 of decomposition, or 126 K (24%; +37 K) with graphite, against 86 K. Temperatures outside 50 to 650 °C count as those ends, and without graphite 9 of the 15 precursors didn't decompose below 650 °C. Most of the processes that grew the metal burn the ligands of Ru, Rh or Ir, and none confirms the model's growth from a chloride, or of a silicide or an aluminide.", "Against the tabulated enthalpies of 26 whole reactions of 12 precursors (halides, carbonyls and RuO₄), for each molecule of precursor, the mean absolute error was 1.57 eV (47% of the mean size) in rev-vdW-DF2, 1.59 (47%) in r²SCAN+rVV10, 1.94 (57%) in optB88-vdW and 1.76 (52%) in RPBE. Every one was too far uphill in every method, so the methods' spread doesn't show this error. VASP repeated three of them in all but RPBE, and was a further 0.05 to 0.36 eV uphill (2% to 13% of the error). In rev-vdW-DF2, 93 differences between them of over 0.3 eV (5.1 on average) were 15% off, and 95% had the right sign. So rev-vdW-DF2 missed our pass mark (0.5 eV and 15%). For 3 that burn two precursors' ligands, the mean absolute error was 5.53 eV (8.9% of the mean size) in rev-vdW-DF2, 4.46 (7.1%) in r²SCAN+rVV10, 5.67 (9.1%) in optB88-vdW and 4.88 (7.8%) in RPBE. So rev-vdW-DF2 missed our pass mark (the same).", "Against 15 barriers of small molecules on Ru, Rh, Ir and NiAl, derived from measurements (three are those of functionals that match molecular beams, one of them RPBE), the mean absolute error was 0.41 eV (46% of the mean size) in rev-vdW-DF2, 0.50 (55%) in r²SCAN+rVV10, 0.35 (39%) in optB88-vdW and 0.16 (18%) in RPBE. On average rev-vdW-DF2 put the 7 from the gas 0.56 eV (77%) too low, the 5 splittings on the surface 0.29 eV (31%) too low and the 3 recombinations 0.28 eV (22%) too high. In rev-vdW-DF2, 29 differences between them of over 0.2 eV (0.87 on average) were 58% off, and 86% had the right sign. So rev-vdW-DF2 missed our pass mark (0.2 eV and 25%, with differences under 50% off and 85% right in sign). RPBE met it. Trends between faces are barely tested. No measured case had a halogen, a precursor or a large ligand, or was on Mo or a silicide.", "Against 9 binding energies of H, O and small molecules on Ru, Rh and Ir, derived from measurements, the mean absolute error was 0.33 eV (29% of the mean size) in rev-vdW-DF2, 0.49 (43%) in r²SCAN+rVV10, 0.33 (29%) in optB88-vdW and 0.29 (25%) in RPBE. In rev-vdW-DF2, all of them were too strong. RPBE's error is mostly that of NH₃ and two alkanes, which it binds too weakly or not at all. In rev-vdW-DF2, 7 differences between them of over 0.2 eV (0.61 on average) were 25% off, and 100% had the right sign. So rev-vdW-DF2 missed our pass mark (0.2 eV and 25%, with differences under 50% off and 85% right in sign). Trends between faces are barely tested. No measured case had a halogen, a precursor or a large ligand, or was on Mo or a compound."], "this_network": {"fragments": 131, "steps": {"with a saddle": 226, "with no saddle on their lowest proposed path": 1, "with an estimated top": 2}, "layers": 12}, "how_steps_are_given": "Each functional's list is the reaction energy and the barrier (electronic, in eV), and log10 of the rate constant per second at 200, 300 and 400 °C. All are for the bare face, and count from reactants that lie apart, so crowding changes them. A rate is the constant times each reactant's coverage, and a landing's is for one site at its dose's pressure. The bonds and the prefactor are rev-vdW-DF2's, and the prefactor goes with the electronic barrier at 300 °C. The lists of fastest steps rank only scissions, chosen transfers and desorption, and not additions or most other reverse steps, which may be faster.", "cycle": {"simulation": "rev-vdW-DF2's at 275 °C", "outcome": "self-limited growth", "its last cycle's balance for each Ir atom, to two figures, without traces but with side reactions, which an endless supply of gas can make huge": "Ir(MeCp)(cod)(g) + 16 O2(g) → Ir(s) + 0.091 cyclo[C(CH2)CHCHCHCH](g) + 13 CO2(g) + 0.43 CO(g) + 3.1 H2(g) + 6.1 H2O(g)", "route": "One closed route along that cycle's net flows, for one unit of Ir. Others run beside it, so its net reaction needn't be the balance.", "net": {"reaction": "Ir(MeCp)(cod)(g) + 75/4 O2(g) → Ir(s) + 14 CO2(g) + 19/2 H2O(g)", "electronic energy, and free energy at 200, 300 and 400 °C with each gas at 1 bar, in eV": {"rev-vdW-DF2": [-77.97, -79.97, -80.48, -81.0], "r²SCAN+rVV10": [-77.2, -79.2, -79.71, -80.22], "optB88-vdW": [-78.01, -80.01, -80.52, -81.03], "RPBE": [-77.12, -79.12, -79.62, -80.14]}, "agreement": "The functionals agree on the sign at 300 °C, where they differ by up to 0.90 eV, or 1% of its mean size.", "by_other_methods": {"about": "Enthalpy at 298 K, partly from measurement. The gases and the solid's free atoms are in each method, in Gaussians, with rev-vdW-DF2's vibrations. The atoms condense by their elements' measured enthalpies of sublimation (CRC Handbook, 2000), and a compound forms from its elements in rev-vdW-DF2. It has no spin–orbit coupling, whose lowering of a heavy atom would put deposition further downhill. No rate or simulation uses it. Against the tabulated enthalpies of 12 reductions of gaseous halides and oxides by H₂, the mean absolute error was 0.46 eV (20% of the mean size) in ωB97M-V, 0.55 (23%) in ωB97M(2) and 0.35 (15%) in CCSD(T). So ωB97M-V missed our pass mark (0.5 eV and 15%). On the 26 reactions by which the slabs' methods were checked, the mean absolute error was 0.72 eV (21% of the mean size) in ωB97M-V, 0.85 (25%) in ωB97M(2) and 0.32 (9.4%) in CCSD(T). On the 3 that burn ligands, the mean absolute error was 1.68 eV (2.7% of the mean size) in ωB97M-V, 1.68 (2.7%) in ωB97M(2) and 0.32 (2.1%) in CCSD(T) (on the 1 that gave a value). No scored case had Rh or Ir.", "enthalpy_at_25_°C_eV": {"CCSD(T)": -82.17, "ωB97M-V": -80.86, "ωB97M(2)": -80.44}}}, "doses": [{"dose": "Ir(MeCp)(cod)", "sum": "Ir(MeCp)(cod)(g) + 23/4 IrO* → 27/4 Ir(s) + 1/2 CCH2CH2CCCH2CHC* + 2 CCHCHCC* + 23/4 H2O(g)", "steps": [{"step": "Ir(MeCp)(cod)(g) → Ir(MeCp)(cod)*", "rev-vdW-DF2": [-4.37, 0.0, 3.6, 3.6, 3.5], "r²SCAN+rVV10": [-5.07, 0.0, 3.6, 3.6, 3.5], "optB88-vdW": [-4.25, 0.0, 3.6, 3.6, 3.5], "RPBE": [-1.13, 0.0, 3.6, 3.6, 3.5]}, {"step": "Ir(MeCp)(cod)* → Ir(cyclo[CCH2CH2CHCHCH2CH2CH])(MeCp)* + H*", "rev-vdW-DF2": [-1.44, 0.33, 10.6, 11.1, 11.4], "r²SCAN+rVV10": [-1.69, 0.28, 11.2, 11.5, 11.8], "optB88-vdW": [-1.32, 0.44, 9.5, 10.1, 10.6], "RPBE": [-1.44, 0.38, 10.1, 10.6, 11.0], "bonds_at_the_saddle": "C–H 1.40 Å", "log10_prefactor": 14.0}, {"step": "Ir(cyclo[CCH2CH2CHCHCH2CH2CH])(MeCp)* → Ir(MeCp)* + cyclo[CCH2CH2CHCHCH2CH2CH]*", "rev-vdW-DF2": [-0.39, 0.05, 12.3, 12.4, 12.4], "r²SCAN+rVV10": [-0.48, 0.05, 12.3, 12.3, 12.4], "optB88-vdW": [-0.41, 0.05, 12.2, 12.3, 12.4], "RPBE": [-0.9, 0.04, 12.4, 12.5, 12.5], "bonds_at_the_saddle": "Ir–C 2.52 Å", "log10_prefactor": 12.8}, {"step": "cyclo[CCH2CH2CHCHCH2CH2CH]* → cyclo[CCH2CH2CCHCH2CH2CH]* + H*", "rev-vdW-DF2": [-0.38, 0.25, 11.1, 11.4, 11.6], "r²SCAN+rVV10": [-0.35, 0.33, 10.2, 10.7, 11.0], "optB88-vdW": [-0.34, 0.3, 10.6, 11.0, 11.3], "RPBE": [-0.25, 0.38, 9.7, 10.2, 10.6], "bonds_at_the_saddle": "C–H 1.55 Å", "log10_prefactor": 13.6}, {"step": "cyclo[CCH2CH2CCHCH2CH2CH]* → cyclo[CCCH2CH2CCHCH2CH2]* + H*", "rev-vdW-DF2": [-0.88, 0.03, 13.0, 13.1, 13.1], "r²SCAN+rVV10": [-1.05, 0.0, 13.0, 13.1, 13.1], "optB88-vdW": [-0.81, 0.1, 12.6, 12.7, 12.7], "RPBE": [-0.87, 0.04, 13.0, 13.1, 13.1], "bonds_at_the_saddle": "C–H 1.32 Å", "log10_prefactor": 13.3}, {"step": "cyclo[CCCH2CH2CCHCH2CH2]* → cyclo[CCCH2CH2CHCCH2CH]* + H*", "rev-vdW-DF2": [-0.27, 0.73, 6.5, 7.6, 8.5], "r²SCAN+rVV10": [-0.33, 0.73, 6.5, 7.7, 8.5], "optB88-vdW": [-0.19, 0.83, 5.4, 6.8, 7.7], "RPBE": [-0.15, 0.87, 5.1, 6.5, 7.5], "bonds_at_the_saddle": "C–H 1.57 Å", "log10_prefactor": 14.1}, {"step": "cyclo[CCCH2CH2CHCCH2CH]* → CCH2CH2CHCCH2CHC*", "rev-vdW-DF2": [-0.14, 0.92, 3.9, 5.6, 6.7], "r²SCAN+rVV10": [-0.28, 0.89, 4.2, 5.8, 6.9], "optB88-vdW": [-0.09, 0.93, 3.8, 5.4, 6.6], "RPBE": [-0.01, 0.87, 4.4, 6.0, 7.1], "bonds_at_the_saddle": "C–C 1.93 Å", "log10_prefactor": 13.6}, {"step": "CCH2CH2CHCCH2CHC* → CCH2CH2CCCH2CHC* + H*", "rev-vdW-DF2": [-0.63, 0.95, 4.4, 5.9, 7.0], "r²SCAN+rVV10": [-0.73, 0.95, 4.4, 5.9, 7.0], "optB88-vdW": [-0.57, 1.18, 2.0, 4.0, 5.3], "RPBE": [-0.8, 1.49, -1.3, 1.2, 2.9], "bonds_at_the_saddle": "C–H 1.43 Å", "log10_prefactor": 14.3}, {"step": "CCH2CH2CCCH2CHC* → CCH2CH2C* + CCH2CHC*", "times": "1/2", "rev-vdW-DF2": [-0.3, 1.37, -1.0, 1.4, 3.2], "r²SCAN+rVV10": [-0.43, 1.38, -1.2, 1.3, 3.0], "optB88-vdW": [-0.28, 1.46, -2.0, 0.6, 2.4], "RPBE": [0.0, 1.69, -4.4, -1.4, 0.7], "bonds_at_the_saddle": "C–C 1.83 Å", "log10_prefactor": 13.4}, {"step": "Ir(MeCp)* → Ir(cyclo[C(CH2)CHCHCHCH])* + H*", "rev-vdW-DF2": [-0.97, 0.59, 7.3, 8.2, 8.8], "r²SCAN+rVV10": [-1.11, 0.53, 7.9, 8.6, 9.2], "optB88-vdW": [-0.8, 0.7, 6.1, 7.2, 7.9], "RPBE": [-0.55, 0.72, 5.9, 7.0, 7.8], "bonds_at_the_saddle": "C–H 1.41 Å", "log10_prefactor": 13.3}, {"step": "Ir(cyclo[C(CH2)CHCHCHCH])* → Ir* + cyclo[C(CH2)CHCHCHCH]*", "rev-vdW-DF2": [0.44, 1.07, 2.3, 4.2, 5.6], "r²SCAN+rVV10": [0.45, 1.15, 1.6, 3.6, 5.0], "optB88-vdW": [0.39, 1.08, 2.2, 4.1, 5.5], "RPBE": [0.45, 1.22, 0.8, 3.0, 4.5], "bonds_at_the_saddle": "Ir–C 2.22 Å", "log10_prefactor": 13.7}, {"step": "cyclo[C(CH2)CHCHCHCH]* → cyclo[C(CH)CHCHCHCH]* + H*", "rev-vdW-DF2": [0.14, 0.82, 5.6, 6.8, 7.7], "r²SCAN+rVV10": [0.05, 0.83, 5.5, 6.7, 7.7], "optB88-vdW": [0.23, 0.95, 4.2, 5.7, 6.8], "RPBE": [0.29, 0.91, 4.6, 6.0, 7.0], "bonds_at_the_saddle": "C–H 1.53 Å", "log10_prefactor": 14.0}, {"step": "cyclo[C(CH)CHCHCHCH]* → cyclo[C(C)CHCHCHCH]* + H*", "rev-vdW-DF2": [-0.51, 0.39, 10.3, 10.8, 11.2], "r²SCAN+rVV10": [-0.62, 0.35, 10.8, 11.2, 11.5], "optB88-vdW": [-0.39, 0.5, 9.1, 9.8, 10.4], "RPBE": [-0.47, 0.35, 10.8, 11.2, 11.5], "bonds_at_the_saddle": "C–H 1.46 Å", "log10_prefactor": 14.3}, {"step": "cyclo[C(C)CHCHCHCH]* → cyclo[C(C)CCHCHCH]* + H*", "rev-vdW-DF2": [-0.04, 0.87, 4.8, 6.3, 7.3], "r²SCAN+rVV10": [-0.24, 0.75, 6.1, 7.4, 8.2], "optB88-vdW": [0.0, 0.93, 4.2, 5.8, 6.9], "RPBE": [-0.03, 0.92, 4.4, 5.9, 7.0], "bonds_at_the_saddle": "C–H 1.42 Å", "log10_prefactor": 14.0}, {"step": "cyclo[C(C)CCHCHCH]* → CCHCHCHCC*", "rev-vdW-DF2": [0.02, 1.22, 1.4, 3.5, 5.0], "r²SCAN+rVV10": [0.06, 1.24, 1.2, 3.3, 4.9], "optB88-vdW": [0.12, 1.37, -0.2, 2.2, 3.9], "RPBE": [0.21, 1.53, -1.9, 0.8, 2.7], "bonds_at_the_saddle": "C–C 2.03 Å", "log10_prefactor": 14.3}, {"step": "CCHCHCHCC* → CCHCHCHC* + C*", "rev-vdW-DF2": [-0.17, 0.95, 4.1, 5.8, 7.1], "r²SCAN+rVV10": [-0.2, 1.05, 3.0, 4.9, 6.3], "optB88-vdW": [-0.22, 0.74, 6.4, 7.7, 8.7], "RPBE": [-0.15, 0.5, 8.9, 9.8, 10.5], "bonds_at_the_saddle": "C–C 2.07 Å", "log10_prefactor": 14.2}, {"step": "CCHCHCHC* → CCHCHCC* + H*", "rev-vdW-DF2": [-0.01, 0.83, 5.9, 7.2, 8.1], "r²SCAN+rVV10": [-0.2, 0.75, 6.8, 7.9, 8.8], "optB88-vdW": [0.1, 0.96, 4.5, 6.0, 7.1], "RPBE": [-0.12, 0.91, 5.0, 6.5, 7.5], "bonds_at_the_saddle": "C–H 1.61 Å", "log10_prefactor": 14.5}, {"step": "CCH2CH2C* → CCH2CHC* + H*", "times": "1/2", "rev-vdW-DF2": [-0.06, 0.94, 4.4, 6.0, 7.0], "r²SCAN+rVV10": [-0.15, 0.89, 4.9, 6.4, 7.4], "optB88-vdW": [0.01, 1.06, 3.1, 4.9, 6.1], "RPBE": [-0.04, 1.08, 2.9, 4.7, 6.0], "bonds_at_the_saddle": "C–H 1.42 Å", "log10_prefactor": 14.2}, {"step": "CCH2CHC* → CCHCHC* + H*", "rev-vdW-DF2": [-0.28, 0.95, 4.3, 5.8, 6.9], "r²SCAN+rVV10": [-0.36, 0.94, 4.4, 5.9, 7.0], "optB88-vdW": [-0.15, 1.11, 2.6, 4.4, 5.7], "RPBE": [-0.19, 1.2, 1.7, 3.6, 5.0], "bonds_at_the_saddle": "C–H 1.52 Å", "log10_prefactor": 14.2}, {"step": "CCHCHC* + C* → CCHCHCC*", "rev-vdW-DF2": [0.04, 1.32, -0.5, 1.9, 3.7], "r²SCAN+rVV10": [0.12, 1.47, -2.1, 0.6, 2.5], "optB88-vdW": [0.05, 1.19, 0.8, 3.0, 4.6], "RPBE": [0.05, 1.17, 1.1, 3.3, 4.8], "bonds_at_the_saddle": "C–C 2.39 Å", "log10_prefactor": 13.5}, {"step": "IrO* → Ir(s) + O*, as at a kink, with no saddle by assumption", "times": "23/4", "reaction_energy_eV": {"rev-vdW-DF2": -0.42, "r²SCAN+rVV10": -0.43, "optB88-vdW": -0.41, "RPBE": -0.21}}, {"step": "Ir* → Ir(s)", "reaction_energy_eV": {"rev-vdW-DF2": -0.52, "r²SCAN+rVV10": -0.51, "optB88-vdW": -0.49, "RPBE": -0.47}}, {"step": "H* + O* → OH*", "times": "23/2", "rev-vdW-DF2": [0.29, 1.23, 0.3, 2.6, 4.1], "r²SCAN+rVV10": [0.32, 1.3, -0.4, 2.0, 3.6], "optB88-vdW": [0.26, 1.27, 0.0, 2.3, 3.9], "RPBE": [0.27, 1.34, -0.8, 1.7, 3.4], "bonds_at_the_saddle": "O–H 1.39 Å", "log10_prefactor": 13.4}, {"step": "2 OH* → H2O* + O*", "times": "23/4", "rev-vdW-DF2": [0.44, 0.77, 5.8, 7.1, 7.9], "r²SCAN+rVV10": [0.52, 0.92, 4.2, 5.7, 6.8], "optB88-vdW": [0.45, 0.79, 5.6, 6.9, 7.8], "RPBE": [0.38, 0.66, 7.0, 8.0, 8.7], "bonds_at_the_saddle": "O–H 1.16 Å, H–O 1.27 Å", "log10_prefactor": 13.8}, {"step": "H2O* → H2O(g)", "times": "23/4", "rev-vdW-DF2": [0.72, 0.72, 7.8, 9.0, 9.7], "r²SCAN+rVV10": [0.9, 0.9, 5.9, 7.4, 8.4], "optB88-vdW": [0.71, 0.71, 8.0, 9.1, 9.8], "RPBE": [0.29, 0.29, 12.4, 12.8, 13.0], "log10_prefactor": 15.3}]}, {"dose": "O2", "sum": "23/4 Ir(s) + 1/2 CCH2CH2CCCH2CHC* + 2 CCHCHCC* + 75/4 O2(g) → 23/4 IrO* + 14 CO2(g) + 15/4 H2O(g)", "steps": [{"step": "CCH2CH2CCCH2CHC* → CCH2CH2C* + CCH2CHC*", "times": "1/2", "values": "as above"}, {"step": "CCHCHCC* → CCHCHC* + C*", "times": "2", "rev-vdW-DF2": [-0.04, 1.28, 0.4, 2.7, 4.4], "r²SCAN+rVV10": [-0.12, 1.35, -0.3, 2.1, 3.8], "optB88-vdW": [-0.05, 1.14, 1.9, 4.0, 5.4], "RPBE": [-0.05, 1.12, 2.1, 4.1, 5.5], "bonds_at_the_saddle": "C–C 2.39 Å", "log10_prefactor": 14.0}, {"step": "CCH2CH2C* → CCH2CHC* + H*", "times": "1/2", "values": "as above"}, {"step": "CCH2CHC* → CCHCHC* + H*", "values": "as above"}, {"step": "O2(g) → O2*", "times": "75/4", "rev-vdW-DF2": [-2.56, 0.0, 5.2, 5.1, 5.1], "r²SCAN+rVV10": [-2.52, 0.0, 5.2, 5.1, 5.1], "optB88-vdW": [-2.58, 0.0, 5.2, 5.1, 5.1], "RPBE": [-1.97, 0.0, 5.2, 5.1, 5.1]}, {"step": "O2* → 2 O*", "times": "75/4", "rev-vdW-DF2": [-2.69, 0.01, 13.0, 13.0, 13.0], "r²SCAN+rVV10": [-2.9, 0.04, 12.7, 12.8, 12.8], "optB88-vdW": [-2.71, 0.0, 13.0, 13.1, 13.1], "RPBE": [-2.59, 0.0, 13.0, 13.1, 13.1], "bonds_at_the_saddle": "O–O 1.54 Å", "log10_prefactor": 13.1}, {"step": "CCHCHC* + O* → CCHCH(C)O*", "times": "3", "rev-vdW-DF2": [1.03, 1.47, -2.9, -0.2, 1.7], "r²SCAN+rVV10": [1.0, 1.54, -3.6, -0.8, 1.2], "optB88-vdW": [1.09, 1.49, -3.1, -0.3, 1.6], "RPBE": [1.36, 1.79, -6.3, -3.0, -0.6], "bonds_at_the_saddle": "C–O 1.99 Å", "log10_prefactor": 12.8}, {"step": "CCHCH(C)O* → CCHO* + CHC*", "times": "3", "rev-vdW-DF2": [-0.99, 0.63, 7.7, 8.8, 9.6], "r²SCAN+rVV10": [-1.05, 0.74, 6.6, 7.9, 8.8], "optB88-vdW": [-0.97, 0.64, 7.6, 8.7, 9.5], "RPBE": [-1.13, 0.59, 8.1, 9.1, 9.9], "bonds_at_the_saddle": "C–C 2.00 Å", "log10_prefactor": 14.3}, {"step": "CCHO* → CCO* + H*", "times": "3", "rev-vdW-DF2": [-0.2, 0.73, 7.5, 8.7, 9.5], "r²SCAN+rVV10": [-0.25, 0.78, 7.0, 8.2, 9.1], "optB88-vdW": [-0.16, 0.76, 7.2, 8.4, 9.3], "RPBE": [-0.36, 0.59, 9.1, 9.9, 10.6], "bonds_at_the_saddle": "C–H 1.58 Å", "log10_prefactor": 15.1}, {"step": "CHC* → C2* + H*", "times": "3", "rev-vdW-DF2": [0.2, 1.07, 3.0, 4.9, 6.1], "r²SCAN+rVV10": [0.09, 1.04, 3.3, 5.1, 6.3], "optB88-vdW": [0.26, 1.13, 2.4, 4.3, 5.7], "RPBE": [0.26, 1.14, 2.4, 4.3, 5.6], "bonds_at_the_saddle": "C–H 1.53 Å", "log10_prefactor": 14.3}, {"step": "CCO* → CO* + C*", "times": "6", "rev-vdW-DF2": [-1.06, 0.35, 9.6, 10.2, 10.7], "r²SCAN+rVV10": [-1.23, 0.32, 9.9, 10.5, 10.9], "optB88-vdW": [-1.14, 0.31, 10.0, 10.6, 11.0], "RPBE": [-1.28, 0.14, 11.8, 12.0, 12.2], "bonds_at_the_saddle": "C–C 1.76 Å", "log10_prefactor": 13.3}, {"step": "C2* + O* → CCO*", "times": "3", "rev-vdW-DF2": [0.37, 2.06, -8.7, -4.8, -2.2], "r²SCAN+rVV10": [0.51, 2.23, -10.6, -6.4, -3.5], "optB88-vdW": [0.33, 2.04, -8.5, -4.7, -2.0], "RPBE": [0.2, 2.02, -8.3, -4.5, -1.9], "bonds_at_the_saddle": "C–O 2.04 Å", "log10_prefactor": 13.2}, {"step": "C* + O* → CO*", "times": "8", "rev-vdW-DF2": [-0.77, 1.3, -0.9, 1.5, 3.2], "r²SCAN+rVV10": [-0.7, 1.4, -1.9, 0.7, 2.5], "optB88-vdW": [-0.83, 1.34, -1.3, 1.1, 2.9], "RPBE": [-1.08, 1.45, -2.5, 0.2, 2.1], "bonds_at_the_saddle": "C–O 1.97 Å", "log10_prefactor": 13.0}, {"step": "CO* + O* → CO2*", "times": "14", "rev-vdW-DF2": [1.27, 1.66, -5.4, -2.3, -0.1], "r²SCAN+rVV10": [1.4, 1.81, -7.0, -3.6, -1.3], "optB88-vdW": [1.28, 1.67, -5.5, -2.4, -0.2], "RPBE": [1.3, 1.84, -7.3, -3.9, -1.5], "bonds_at_the_saddle": "C–O 1.68 Å", "log10_prefactor": 12.3}, {"step": "CO2* → CO2(g)", "times": "14", "rev-vdW-DF2": [0.62, 0.62, 9.2, 10.3, 11.0], "r²SCAN+rVV10": [0.79, 0.79, 7.4, 8.8, 9.7], "optB88-vdW": [0.61, 0.61, 9.3, 10.3, 11.1], "RPBE": [0.07, 0.07, 13.0, 13.1, 13.1], "log10_prefactor": 15.7}, {"step": "H* + O* → OH*", "times": "15/2", "values": "as above"}, {"step": "2 OH* → H2O* + O*", "times": "15/4", "values": "as above"}, {"step": "H2O* → H2O(g)", "times": "15/4", "values": "as above"}, {"step": "Ir(s) + O* → IrO*, as at a kink, with no saddle by assumption", "times": "23/4", "reaction_energy_eV": {"rev-vdW-DF2": 0.42, "r²SCAN+rVV10": 0.43, "optB88-vdW": 0.41, "RPBE": 0.21}}]}]}, "competing_reactions": {"fastest_steps_of_each_reactant_and_ligand": {"Ir(MeCp)(cod)*": [{"step": "Ir(MeCp)(cod)* → Ir(cyclo[CCH2CH2CHCHCH2CH2CH])(MeCp)* + H*", "values": "as above"}, {"step": "Ir(MeCp)(cod)* → Ir(cod)* + (MeCp)*", "rev-vdW-DF2": [-1.59, 0.29, 10.1, 10.6, 11.0], "r²SCAN+rVV10": [-1.69, 0.26, 10.5, 10.9, 11.2], "optB88-vdW": [-1.6, 0.37, 9.3, 9.9, 10.4], "RPBE": [-2.12, 0.3, 10.1, 10.6, 10.9], "bonds_at_the_saddle": "Ir–C 2.56 Å", "log10_prefactor": 13.2}, {"step": "Ir(MeCp)(cod)* → Ir(cyclo[C(CH2)CHCHCHCH])(cod)* + H*", "rev-vdW-DF2": [-1.01, 0.5, 8.8, 9.5, 10.0], "r²SCAN+rVV10": [-1.21, 0.44, 9.3, 9.9, 10.4], "optB88-vdW": [-0.88, 0.66, 7.0, 8.0, 8.7], "RPBE": [-0.77, 0.62, 7.5, 8.4, 9.1], "bonds_at_the_saddle": "C–H 1.44 Å", "log10_prefactor": 13.8}, {"step": "Ir(MeCp)(cod)* → Ir(MeCp)(cod)(g)", "rev-vdW-DF2": [4.37, 4.37, -27.1, -18.9, -13.2], "r²SCAN+rVV10": [5.07, 5.07, -34.6, -25.1, -18.4], "optB88-vdW": [4.25, 4.25, -25.8, -17.8, -12.2], "RPBE": [1.13, 1.13, 7.4, 9.6, 11.1], "log10_prefactor": 19.5}], "O2*": [{"step": "O2* → 2 O*", "values": "as above"}, {"step": "O2* → O2(g)", "rev-vdW-DF2": [2.56, 2.56, -10.3, -5.6, -2.4], "r²SCAN+rVV10": [2.52, 2.52, -9.8, -5.3, -2.1], "optB88-vdW": [2.58, 2.58, -10.4, -5.7, -2.5], "RPBE": [1.97, 1.97, -4.0, -0.4, 2.0], "log10_prefactor": 16.9}], "(MeCp)*": [{"step": "(MeCp)* → cyclo[C(CH2)CHCHCHCH]* + H*", "rev-vdW-DF2": [-0.5, 0.65, 7.9, 8.9, 9.7], "r²SCAN+rVV10": [-0.65, 0.67, 7.7, 8.7, 9.5], "optB88-vdW": [-0.44, 0.6, 8.5, 9.4, 10.1], "RPBE": [-0.28, 0.65, 7.9, 8.9, 9.6], "bonds_at_the_saddle": "C–H 2.47 Å", "log10_prefactor": 14.6}, {"step": "(MeCp)* + O* → cyclo[C(CH2)CHCHCHCH]* + OH*", "rev-vdW-DF2": [-0.21, 1.42, -0.9, 1.4, 3.1], "r²SCAN+rVV10": [-0.33, 1.45, -1.3, 1.2, 2.9], "optB88-vdW": [-0.17, 1.48, -1.6, 0.9, 2.7], "RPBE": [-0.01, 1.72, -4.1, -1.2, 0.9], "bonds_at_the_saddle": "C–H 1.36 Å, H–O 1.35 Å", "log10_prefactor": 13.9}], "cod*": [{"step": "cod* → cyclo[CCH2CH2CHCHCH2CH2CH]* + H*", "rev-vdW-DF2": [-0.42, 0.41, 9.7, 10.2, 10.5], "r²SCAN+rVV10": [-0.59, 0.38, 10.0, 10.5, 10.8], "optB88-vdW": [-0.26, 0.58, 7.8, 8.7, 9.2], "RPBE": [-0.3, 0.65, 7.2, 8.1, 8.8], "bonds_at_the_saddle": "C–H 1.49 Å", "log10_prefactor": 13.8}, {"step": "cod* + O* → cyclo[CCH2CH2CHCHCH2CH2CH]* + OH*", "rev-vdW-DF2": [-0.13, 1.58, -2.3, 0.4, 2.3], "r²SCAN+rVV10": [-0.27, 1.7, -3.6, -0.7, 1.4], "optB88-vdW": [0.0, 1.62, -2.7, 0.1, 2.1], "RPBE": [-0.03, 1.55, -2.0, 0.7, 2.6], "bonds_at_the_saddle": "C–H 1.41 Å, H–O 1.17 Å", "log10_prefactor": 14.3}, {"step": "cod* → cod(g)", "rev-vdW-DF2": [3.26, 3.26, -15.5, -9.5, -5.4], "r²SCAN+rVV10": [3.78, 3.78, -21.0, -14.1, -9.3], "optB88-vdW": [3.17, 3.17, -14.5, -8.7, -4.7], "RPBE": [1.5, 1.5, 3.3, 5.9, 7.8], "log10_prefactor": 19.1}]}, "the_precursor_alone": {"about": "One dose and purge of the precursor on the clean face at 400 °C, in rev-vdW-DF2's simulation.", "gases_given_off_less_taken_up_per_nm2": {"H2(g)": 8.5, "Ir(MeCp)(cod)(g)": -1.4, "C2H2(g)": 0.096}, "left_on_each_nm2": {"CCHCHCC*": 3.0, "CHCHC*": 1.1, "CCH2CH2CCCH2CHC*": 0.075}, "one_of_its_routes": "Ir(MeCp)(cod)(g) → Ir(s) + 5/2 CCHCHCC* + 1/2 CHCHC* + 13/2 H2(g)", "steps": [{"step": "Ir(MeCp)(cod)(g) → Ir(MeCp)(cod)*", "values": "as above"}, {"step": "Ir(MeCp)(cod)* → Ir(cyclo[CCH2CH2CHCHCH2CH2CH])(MeCp)* + H*", "values": "as above"}, {"step": "Ir(cyclo[CCH2CH2CHCHCH2CH2CH])(MeCp)* → Ir(MeCp)* + cyclo[CCH2CH2CHCHCH2CH2CH]*", "values": "as above"}, {"step": "cyclo[CCH2CH2CHCHCH2CH2CH]* → cyclo[CCH2CH2CCHCH2CH2CH]* + H*", "values": "as above"}, {"step": "cyclo[CCH2CH2CCHCH2CH2CH]* → cyclo[CCCH2CH2CCHCH2CH2]* + H*", "values": "as above"}, {"step": "cyclo[CCCH2CH2CCHCH2CH2]* → cyclo[CCCH2CH2CHCCH2CH]* + H*", "values": "as above"}, {"step": "cyclo[CCCH2CH2CHCCH2CH]* → CCH2CH2CHCCH2CHC*", "values": "as above"}, {"step": "CCH2CH2CHCCH2CHC* → CCH2CH2CCCH2CHC* + H*", "values": "as above"}, {"step": "CCH2CH2CCCH2CHC* → CCH2CH2C* + CCH2CHC*", "values": "as above"}, {"step": "Ir(MeCp)* → Ir(cyclo[C(CH2)CHCHCHCH])* + H*", "values": "as above"}, {"step": "Ir(cyclo[C(CH2)CHCHCHCH])* → Ir* + cyclo[C(CH2)CHCHCHCH]*", "values": "as above"}, {"step": "cyclo[C(CH2)CHCHCHCH]* → cyclo[C(CH)CHCHCHCH]* + H*", "values": "as above"}, {"step": "cyclo[C(CH)CHCHCHCH]* → cyclo[C(C)CHCHCHCH]* + H*", "values": "as above"}, {"step": "cyclo[C(C)CHCHCHCH]* → cyclo[C(C)CCHCHCH]* + H*", "values": "as above"}, {"step": "cyclo[C(C)CCHCHCH]* → CCHCHCHCC*", "values": "as above"}, {"step": "CCHCHCHCC* → CCHCHCHC* + C*", "values": "as above"}, {"step": "CCHCHCHC* → CCHCHCC* + H*", "values": "as above"}, {"step": "CCH2CH2C* → CCH2CHC* + H*", "values": "as above"}, {"step": "CCH2CHC* → CCHCHC* + H*", "times": "2", "values": "as above"}, {"step": "CCHCHC* → CHCHC* + C*", "times": "1/2", "rev-vdW-DF2": [-0.35, 1.17, 1.0, 3.1, 4.6], "r²SCAN+rVV10": [-0.51, 1.11, 1.6, 3.6, 5.0], "optB88-vdW": [-0.35, 1.21, 0.6, 2.8, 4.3], "RPBE": [-0.3, 1.25, 0.2, 2.4, 4.0], "bonds_at_the_saddle": "C–C 1.73 Å", "log10_prefactor": 13.4}, {"step": "CCHCHC* + C* → CCHCHCC*", "times": "3/2", "values": "as above"}, {"step": "2 H* → H2*, with no saddle by assumption", "times": "13/2", "note": "Many starts of H2* fell apart as they relaxed on the learned potential PET-MAD, so the simulation lets it split and rejoin with no saddle, beside any path that has one. DFT didn't test that.", "reaction_energy_eV": {"rev-vdW-DF2": 1.48, "r²SCAN+rVV10": 1.76, "optB88-vdW": 1.35, "RPBE": 1.31}}, {"step": "H2* → H2(g)", "times": "13/2", "rev-vdW-DF2": [0.06, 0.06, 11.6, 11.6, 11.5], "r²SCAN+rVV10": [0.07, 0.07, 11.5, 11.5, 11.4], "optB88-vdW": [0.07, 0.07, 11.4, 11.4, 11.4], "RPBE": [-0.02, 0.0, 12.4, 12.2, 12.1], "log10_prefactor": 12.1}, {"step": "Ir* → Ir(s)", "values": "as above"}]}, "by_thermodynamics": {"about": "Each reactant's most favourable overall reaction by itself or with the film, whatever its rate, among the calculated solids and this network's gases, by rev-vdW-DF2's free energy at 300 °C.", "Ir(MeCp)(cod)": {"reaction": "Ir(MeCp)(cod)(g) → Ir(s) + 37/4 C(s) + 19/4 CH4(g)", "electronic energy, and free energy at 200, 300 and 400 °C with each gas at 1 bar, in eV": {"rev-vdW-DF2": [-5.68, -8.34, -8.84, -9.31], "r²SCAN+rVV10": [-5.86, -8.53, -9.02, -9.5], "optB88-vdW": [-5.87, -8.53, -9.03, -9.5], "RPBE": [-5.0, -7.67, -8.16, -8.64]}, "agreement": "The functionals agree on the sign at 300 °C, where they differ by up to 0.87 eV, or 10% of its mean size."}, "O2": {"reaction": "Ir(s) + O2(g) → IrO2(s)", "electronic energy, and free energy at 200, 300 and 400 °C with each gas at 1 bar, in eV": {"rev-vdW-DF2": [-2.81, -1.81, -1.61, -1.41], "r²SCAN+rVV10": [-2.98, -1.98, -1.78, -1.58], "optB88-vdW": [-3.06, -2.06, -1.87, -1.67], "RPBE": [-1.8, -0.8, -0.61, -0.41]}, "agreement": "The functionals agree on the sign at 300 °C, where they differ by up to 1.26 eV, or 86% of its mean size."}}, "decomposition_in_the_gas": {"method": "Single points in Gaussian bases in our DFT code, on PBE0-D3(BJ) structures, for the single steps that a search with the learned potential OrbMol-v2 found likeliest. Saddles have transition-state theory's rates, and bonds that break without one a ceiling, from rejoining at every collision. The rates are for 10 Pa of the vapour in 100 Pa of N2, and are forward ones alone, so less is lost where the products rejoin. Surfaces, chains and routes of several steps aren't counted, and can be far faster. Against 5 measured rates of silanes' and aluminium alkyls' eliminations at high pressure, the rates were off by a mean factor of 18.1 in ωB97M-V, 19.8 in PBE0-D3(BJ) and 86.0 in r²SCAN-D4. As free-energy barriers, in ωB97M-V, 8 differences between them of over 0.2 eV (0.68 on average) were 29% off, and 100% had the right sign. So ωB97M-V missed our pass mark (tenfold, with differences under 50% off and 85% right in sign). No transition metal's rate was checked, nor the slowing at low pressure. These rates aren't in the simulation.", "Ir(MeCp)(cod)": {"fastest_at_400_°C": "Ir(MeCp)(cod) → Ir(cyclo[CH2CH2CHCHCH2CHCHCH])(MeCp) + H", "doubts": ["A cyclic diene can pass its hydrogens to the metal and on to another ligand, or lose them as H2, in several steps, which the total lacks."], "log10 of a ceiling on the calculated channels' forward rate per second at 200, 300 and 400 °C": {"ωB97M-V": [-23.8, -17.2, -12.4], "PBE0-D3(BJ)": [-21.4, -15.3, -10.9], "r²SCAN-D4": [-20.0, -14.2, -10.0], "ωB97M(2)": [-23.6, -16.8, -12.2]}}, "O2": {"fastest_at_400_°C": "O2 → 2 O", "log10 of a ceiling on the calculated channels' forward rate per second at 200, 300 and 400 °C": {"ωB97M-V": [-48.3, -38.7, -32.0], "PBE0-D3(BJ)": [-49.1, -39.4, -32.5], "r²SCAN-D4": [-51.4, -41.2, -34.1], "ωB97M(2)": [-47.9, -38.4, -31.7], "CCSD(T)": [-45.8, -36.6, -30.2]}}}}, "simulated_growth": {"about": "Simulated every 25 °C. Growth is the metal's atoms a nm² in the last cycle, and counts from 0.15. It's unlimited, as in chemical vapour deposition, if it's over 30 or if a dose of the precursor by itself still deposits over a quarter as much after 200 to 1,900 s of it, on the shared steps, which lack any traps or routes that this cycle's add. That deposit may then still be changing, by tenfold or more. What one reactant deposits otherwise is named at about that share, and etching is a net loss of the metal. Such rates assume an endless supply of gas. Self-limited growth needn't be saturated, since the cycle may clear the residues that stop a reactant by itself. A window is where growth is self-limited, the metal's share of the deposit is within 9 at.% of the film's, the precursor doesn't go on depositing with its residues, and no foreign solid is named. One is named only if it's favoured at the end of every dose (in unlimited growth, of the precursor's), among the elements and the incomplete set of compounds, nearly all binary, that were calculated. The face also has to hold over one atom a nm² of each of its foreign elements, even if only in whole ligands, so a solid may be favoured within a window too. Of several, the one that gains most for each of its atoms is named, though another may be more stable. Where the cycles swing, and no solid passes that test in all of them, one that passes it in over half of them is named. All four functionals put every checked deposition from a halide, a carbonyl or RuO4 too far uphill, by about half of its enthalpy's mean size, so a lack of growth, or etching, may be false even where they agree.", "doubt": "In the model all sites are alike, and each fragment and top has the best place that was found, so on this face every site can act as the step's edge, and the terraces have no paths of their own. As the precursor lands, a ligand already lets go of much of its hold on the metal, so its binding includes that, and its first barriers aren't those of the whole molecule. Whether a search finds such a form is partly chance, and can make similar precursors' binding differ by over 2 eV. The precursor's carbon has no sink in the model's main runs, so any that stays shuts the face, and limits the growth by assumption. A lack of deposition by the precursor alone, or a window's upper end, is therefore no sign that it's stable. In the other limit, if its carbon can also become graphite with no barrier, which may be too easy, the precursor alone first goes on depositing at 375 °C in rev-vdW-DF2. Only bare C atoms and chains become graphite, so any other fragments can jam the face, and delay that by over 100 K. IrO2 or IrO3 leaves as fast as its vapour pressure in the model allows at 325 to 650 °C in rev-vdW-DF2; 500 to 650 °C in r²SCAN+rVV10; 325 to 650 °C in optB88-vdW. That rate is an upper bound, and the pressure can be several powers of ten off, so any etching, onset or end of growth there is unsure. At 175 and 300 °C in r²SCAN+rVV10 the cycles don't settle, but swing, and their mean is given. Such swings need the model's uniform layer, and may not be real. Up to 400 °C the film is etched as IrO3 in only some functionals (375 to 400 °C in rev-vdW-DF2; 400 °C in optB88-vdW; 100 to 400 °C in RPBE), so that may be their error. At 100 °C that gas's vapour pressure is about 1e-16 Pa in rev-vdW-DF2, 1e-25 Pa in r²SCAN+rVV10, 1e-17 Pa in optB88-vdW and 1e3 Pa in RPBE. In rev-vdW-DF2 at 125 to 225 and 300 to 475 °C the cycles leave over 1.5 units of adsorbed oxide on each nm². It's crowded by its footprint, a rough rule on which the growth can depend strongly. Whether rev-vdW-DF2 has a window rests on which adsorbates are assumed to crowd each other.", "rev-vdW-DF2": {"outcomes": {"50 to 125 °C": "no growth of Ir, with solid C favoured", "150 °C": "no growth of Ir, with solid IrO2 favoured", "175 to 200 °C": "self-limited growth", "225 °C": "self-limited growth, with solid IrO2 favoured", "250 to 350 °C": "self-limited growth", "375 to 650 °C": "etching"}, "°C": [100, 150, 200, 250, 300, 350, 400], "Ir in a cycle": [-0.012, 0, 1.7, 1.6, 1.5, 1.1, -5.2], "Ir from the precursor alone, with no sink for its carbon": [0, 0, 0, 0, 0, 0, 0], "Ir from the precursor alone, if its residues can form solids, and its carbon graphite, with no barrier": [0, 0, 0, 0, 0.0077, 0, 2.0], "where_the_layer_swings_from_cycle_to_cycle_so_that_the_last_ones'_mean_is_given": "225 °C", "C left in broken ligands by its first dose": [20, 23, 22, 21, 20, 20, 19], "at_150_°C_where_the_cycles_give_no_growth": {"left_on_each_nm2": {"O*": 4.2, "IrO3*": 3.0, "CCHCHCC*": 2.5, "Ir(cyclo[CCH2CH2CHCHCH2CH2CH])*": 0.67}}}, "r²SCAN+rVV10": {"outcomes": {"50 to 125 °C": "no growth of Ir, with solid C favoured", "150 °C": "no growth of Ir, with solid IrO2 favoured", "175 to 225 °C": "self-limited growth", "250 to 275 °C": "no growth of Ir, with solid IrO2 favoured", "300 to 550 °C": "self-limited growth", "575 to 650 °C": "etching"}, "°C": [100, 150, 200, 250, 300, 350, 400], "Ir in a cycle": [0, 0.0086, 0.9, 0, 1.6, 1.5, 1.5], "Ir from the precursor alone, with no sink for its carbon": [0.0082, 0, 0, 0, 0, 0, 0], "Ir from the precursor alone, if its residues can form solids, and its carbon graphite, with no barrier": [0.0092, 0, 0, 0, 0, 0.0057, 1.8], "still_changing_in_the_last_cycle": "125 to 150 °C", "earlier_cycles_that_did_grow_where_the_last_doesn't,_if_ten_or_more": {"150 °C": 15, "250 °C": 12, "275 °C": 28}, "where_the_layer_swings_from_cycle_to_cycle_so_that_the_last_ones'_mean_is_given": "175 and 300 °C", "C left in broken ligands by its first dose": [19, 22, 22, 22, 21, 20, 19], "at_150_°C_where_the_cycles_give_no_growth": {"left_on_each_nm2": {"IrO3*": 2.8, "CCHCHCC*": 2.4, "O*": 1.6, "IrO2*": 0.85}, "most_limiting_step": "None was confirmed. Making O2* → 2 O* ten times faster both ways raises the growth a few cycles later from 0.0093 to 0.14, the most of 17 tried that pile up no residue, but that gain fades. Over the last 20 of 200 more cycles the mean growth is 5.4e-05 with that haste, and 0.0066 without. No other step was followed so long."}}, "optB88-vdW": {"outcomes": {"50 to 100 °C": "no growth of Ir, with solid C favoured", "125 to 175 °C": "no growth of Ir, with solid IrO2 favoured", "200 to 375 °C": "self-limited growth", "400 to 650 °C": "etching"}, "°C": [100, 150, 200, 250, 300, 350, 400], "Ir in a cycle": [-0.012, 0, 0.89, 1.8, 1.8, 1.5, -0.6], "Ir from the precursor alone, with no sink for its carbon": [0, 0, 0, 0.0076, 0, 0, 0], "Ir from the precursor alone, if its residues can form solids, and its carbon graphite, with no barrier": [0, 0, 0, 0.0082, 0, 0, 2.0], "still_changing_in_the_last_cycle": "175 °C", "C left in broken ligands by its first dose": [20, 23, 22, 22, 21, 20, 20], "at_175_°C_where_the_cycles_give_no_growth": {"left_on_each_nm2": {"O*": 5.0, "IrO3*": 2.8, "Ir(cyclo[CCH2CH2CHCHCH2CH2CH])*": 2.0, "CCHCHCC*": 0.37}, "most_limiting_step": "CCH2CH2CCCH2CHC* → CCH2CH2C* + CCH2CHC*, in the dose and purge of O2. Its barrier on the bare face is 1.46 eV. Made ten times faster both ways, it raises the growth a few cycles later from 0.0072 to 1.2, the most of 37 tried that pile up no residue. Over the last 20 of 200 more cycles the mean growth is 0.93 with that haste, and 0.0022 without."}}, "RPBE": {"outcomes": {"50 to 75 °C": "no growth of Ir, with solid C favoured", "100 to 200 °C": "etching, with solid C favoured", "225 to 650 °C": "etching"}, "°C": [100, 150, 200, 250, 300, 350, 400], "Ir in a cycle": [-0.43, -1.9, -7.9, -440, -4600, -12000, -23000], "Ir from the precursor alone, with no sink for its carbon": [0.0059, 0, 0, 0, 0, 0, 0], "Ir from the precursor alone, if its residues can form solids, and its carbon graphite, with no barrier": [0.0059, 0, 0.0063, 0.12, 1.1, 5.1, 33], "C left in broken ligands by its first dose": [14, 13, 13, 12, 12, 10, 8.1], "at_75_°C_where_the_cycles_give_no_growth": {"left_on_each_nm2": {"O2*": 9.0, "H*": 4.4, "cyclo[C(C)CCHCHCH]*": 0.72, "Ir(cyclo[CCH2CH2CHCHCH2CH2CH])*": 0.56}}}, "rev-vdW-DF2, if every adsorbate crowds every other": {"50 °C": "no growth of Ir, with solid IrO2 favoured", "75 to 325 °C": "no growth of Ir, with solid C favoured", "350 to 425 °C": "etching, with solid C favoured", "450 to 650 °C": "etching"}}, "one_simulated_cycle": {"about": "Cycle 6 of rev-vdW-DF2's simulation at 275 °C, on each nm². Only the largest amounts are given.", "doses": [{"dose": "Ir(MeCp)(cod)", "gases_given_off_less_taken_up": {"H2(g)": 4.8, "H2O(g)": 2.4, "Ir(MeCp)(cod)(g)": -1.6, "CO(g)": 0.67, "cyclo[C(CH2)CHCHCHCH](g)": 0.14, "CO2(g)": 0.013}, "left_after_its_purge": {"O*": 2.4, "CCHCHCC*": 2.0, "CCH2CH2CCCH2CHC*": 0.69, "Ir(cyclo[CCH2CH2CHCHCH2CH2CH])*": 0.39, "CHCHC*": 0.32, "CCHCHC*": 0.21}}, {"dose": "O2", "gases_given_off_less_taken_up": {"O2(g)": -26, "CO2(g)": 20, "H2O(g)": 7.2}, "left_after_its_purge": {"IrO*": 4.9, "O*": 0.3, "IrO2*": 0.19, "C2*": 0.077}}]}, "simulated_window_up_to_400_°C": {"rev-vdW-DF2": "175 to 200 and 250 to 350 °C", "r²SCAN+rVV10": "175 to 225 and 300 to 400 °C", "optB88-vdW": "200 to 375 °C", "RPBE": "none", "agreement": "The functionals disagree on whether there is one.", "rev-vdW-DF2, if every adsorbate crowds every other": "none", "what the precursor's own deposition leaves of each window if its carbon can also become graphite with no barrier": {"rev-vdW-DF2": "175 to 200 and 250 to 350 °C", "r²SCAN+rVV10": "175 to 225 and 300 to 375 °C", "optB88-vdW": "200 to 350 °C"}, "caveat": "Within rev-vdW-DF2's window, a long dose of the precursor by itself favours solid C. It might go on decomposing on that solid, which the model can't show, so a real window may end far lower.", "solids_within_a_cycle": "At 275 °C rev-vdW-DF2 favours solid C after Ir(MeCp)(cod), by 0.87 eV an atom; and IrO2 after O2, by 0.44 eV an atom. The model keeps such atoms on top, for another dose to remove, so a real film may be less pure, or that solid.", "self-limited growth, without the window's other conditions": {"rev-vdW-DF2": "175 to 350 °C", "r²SCAN+rVV10": "175 to 225 and 300 to 400 °C", "optB88-vdW": "200 to 375 °C", "RPBE": "none"}}}